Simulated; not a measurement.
{"formula": "Ag2CdSnS4", "space_group": "Pmn2_1", "property": "electronic permittivity and Born charges", "method": {"name": "HSE06 perturbation theory, with the ions held, on the structure from r²SCAN+rVV10", "program": "dft", "known_error": "In our tests of HSE06 on 19 crystals without moments, the electronic permittivity was typically 2% from the measured one, and at worst 35% too low."}, "notes": ["The structure's stability wasn't tested in HSE06.", "The values leave out spin–orbit coupling.", "The remaining notes are on the crystal's structure and ground state.", "r²SCAN+rVV10 puts Cu's and Ag's filled d levels too high, so such a compound's gap is typically 0.6 to 1.1 eV too narrow, and can close."], "caution": "Some of these results are doubtful; see the notes after them.", "values": {"electronic_permittivity": null, "refractive_index": null, "principal_refractive_indices": null, "birefringence": null, "reflectance_below_the_gap": null, "electronic_polarisability_Å3_per_formula_unit": null, "electronic_permittivity_tensor": null, "born_charges_e": null}, "structure": {"cell": {"a": 7.993, "b": 7.169, "c": 6.752}, "sites": [["Ag", "4b", 0.2461, 0.1727, 0], ["Cd", "2a", 0, 0.3463, 0.4821], ["Sn", "2a", 0, 0.6691, 0.9857], ["S", "2a", 0, 0.3555, 0.8596], ["S", "2a", 0, 0.6725, 0.3424], ["S", "4b", 0.2433, 0.838, 0.8715]], "relaxed_in": "r²SCAN+rVV10", "starting_structure": "a calculated one from the Open Quantum Materials Database"}, "ground_state": {"method": "r²SCAN+rVV10", "program": "dft", "energy_above_hull_meV_per_atom": 8, "magnetic_order": "none"}, "notes_on_the_results": {"notes": ["Those differ slightly, which adds to the error of any difference between the runs, and can by itself fail a check.", "The numbers that follow are only as calculated, and are too unsure to count as results. The response to a field didn't converge with the k-points of our usual mesh, and no finer one was run.", "Electronic permittivity ε∞, with the ions held: 5.51 along a, 5.69 along b and 5.91 along c, with a mean of 5.70. Well below the gap and above the vibrations, the mean gives a refractive index of 2.388, and the birefringence is 0.084.", "Born charges in e, as means over directions: Ag +1.08, Cd +2.24 (principal values +1.91, +2.34 and +2.45), Sn +3.03, S1 −1.87 (principal values −2.63, −1.71 and −1.27), S2 −1.84 (principal values −2.70, −1.55 and −1.28), S3 −1.86 (principal values −2.52, −1.68 and −1.38).", "Where the gap without exact exchange is narrow or closed, as it is here, HSE06's electronic permittivity can be far off."]}, "run_times": {"this_property": ["HSE06 single point (16 atoms, 24 k-points): 31 s on 16 vCPUs (AMD EPYC).", "HSE06 DFPT permittivity and Born charges with their ground state (16 atoms, 24 k-points): 32 min on 32 vCPUs (Intel Xeon).", "r²SCAN DFPT permittivity and Born charges with their ground state (16 atoms, 24 k-points): 1.9 min on 16 vCPUs (AMD EPYC).", "r²SCAN DFPT permittivity and Born charges with their ground state (16 atoms, 96 k-points, further k-points of its own for the field's response): 2.0 min on 16 vCPUs (AMD EPYC).", "Together these used 18 vCPU-hours."]}}